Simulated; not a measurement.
{"material": "amorphous Ge₂₂In₁₄S₅₈Se₆", "nominal_atomic_percent": {"Ge": 22.0, "In": 14.0, "S": 58.0, "Se": 6.0}, "how_its_cells_were_made": "A learned potential (a NEP) cooled 6 melts of about 100 atoms (starting temperature 1200 K) at 0.7 K/ps, under 0.3 GPa, and another, PET-MAD, annealed them. VASP, in r²SCAN+rVV10 without spin, then relaxed each glass's atoms and volume at 0 K. The melts were cooled under a load, which was chosen to bring six trial glasses near their measured densities. So fast a quench leaves more disorder than a real glass has, and the composition may really crystallise or unmix.", "cell": "Number 4 of 6. One cell's values scatter about the glass's.", "atoms_in_the_cell": {"Ge": 22, "In": 14, "S": 58, "Se": 6}, "structure": {"method": "A learned potential's quench, last relaxed in r²SCAN+rVV10 by our DFT code.", "cubic_cell_side_angstrom": 13.758, "positions_angstrom": {"Ge": [[7.41, 0.38, 11.68], [4.42, 8.14, 11.83], [5.38, 7.7, 0.97], [4.39, 10.11, 9.06], [6.36, 8.82, 6.81], [2.96, 5.49, 10.22], [1.83, 11.88, 2.97], [13.41, 1.11, 8.97], [0.47, 4.19, 7.87], [10.58, 2.85, 1.59], [12.75, 4.91, 13.66], [5.43, 13.02, 3.19], [3.82, 2.12, 5.94], [8.47, 5.77, 6.84], [5.37, 3.47, 12.48], [13.28, 11.47, 8.41], [10.79, 7.79, 8.38], [9.64, 11.24, 13.07], [8.58, 0.76, 3.88], [7.6, 11.14, 10.17], [11.15, 6.78, 12.13], [8.3, 11.27, 2.54]], "In": [[13.06, 13.0, 11.89], [0.33, 7.49, 9.22], [3.24, 12.31, 6.41], [2.33, 8.2, 2.93], [13.68, 9.3, 5.82], [2.43, 4.11, 0.91], [10.2, 0.14, 9.5], [12.61, 10.97, 2.07], [9.99, 8.89, 5.04], [8.11, 5.36, 13.76], [11.07, 3.59, 7.12], [1.3, 4.83, 4.19], [0.3, 1.35, 1.02], [6.63, 13.5, 6.99]], "S": [[12.39, 4.51, 9.02], [11.91, 11.16, 13.39], [6.5, 9.32, 9.43], [9.85, 9.52, 7.48], [6.89, 6.42, 1.87], [2.21, 10.72, 4.84], [1.34, 6.07, 2.04], [1.31, 10.18, 1.57], [0.97, 13.05, 9.11], [4.67, 8.8, 2.77], [5.48, 12.04, 5.22], [11.67, 1.18, 0.65], [1.02, 9.79, 8.35], [6.44, 1.27, 3.31], [11.27, 4.57, 12.03], [11.88, 4.63, 1.94], [7.98, 10.12, 4.36], [5.88, 1.31, 12.97], [1.6, 2.57, 2.72], [12.59, 7.25, 7.13], [8.66, 3.55, 6.92], [13.43, 3.78, 5.81], [2.28, 0.68, 5.58], [8.83, 0.08, 5.93], [4.79, 3.78, 0.84], [3.5, 7.07, 13.54], [5.42, 1.9, 7.37], [3.98, 8.98, 7.24], [11.73, 11.69, 10.01], [0.65, 3.57, 13.02], [9.34, 6.24, 8.9], [12.19, 1.39, 10.84], [9.64, 13.03, 2.56], [13.68, 13.02, 3.04], [1.43, 2.39, 8.68], [1.28, 6.47, 11.24], [9.2, 10.07, 11.24], [11.83, 8.17, 10.39], [3.29, 9.9, 10.99], [1.52, 7.42, 5.14], [12.85, 7.15, 13.54], [8.26, 1.63, 10.09], [12.1, 9.13, 3.67], [9.35, 13.42, 12.7], [6.89, 4.76, 11.68], [8.38, 12.22, 8.42], [6.19, 8.86, 12.96], [6.19, 12.28, 11.38], [9.19, 7.36, 12.74], [1.29, 13.51, 13.16], [9.11, 9.9, 1.01], [12.64, 11.56, 6.34], [6.33, 11.76, 1.64], [4.38, 12.33, 8.6], [3.41, 13.31, 2.27], [4.76, 6.78, 10.07], [2.13, 5.71, 8.02], [8.76, 3.02, 0.42]], "Se": [[11.66, 0.93, 7.33], [3.54, 3.28, 10.93], [6.22, 6.37, 6.85], [9.82, 6.3, 4.99], [3.75, 4.25, 5.16], [9.96, 2.66, 3.87]]}}, "density": {"method": "The volume that VASP's r²SCAN+rVV10 gave after the learned potential's quench.", "known_error": "It was about 4% under the measured density in 32 chalcogenide glasses and films.", "g_per_cm3": 3.53}, "thermal_conductivity": {"method": "Calculated by the harmonic theory of Allen and Feldman, in r²SCAN+rVV10 without spin, by our plane-wave PAW DFT code. That relaxed the cell's atoms again at its volume, to 0.003 eV/Å, and found its force constants by perturbation theory, at 300 eV and Γ. They were interpolated to 4×4×4 wavevectors, with the long-ranged forces of the Born charges. A mode's diffusivity sums its couplings to the others by the heat flux, and we gave that sum's delta function a Gaussian's standard deviation of 0.58 meV, which is four spacings of the lower half of the modes. The modes have Bose–Einstein statistics, and the structure is frozen at every temperature. Anharmonicity, the long free paths of sound waves, any electrons' heat and a film's interfaces are left out.", "known_error": "It usually reads low, and it failed its check on changes. For about 35 chalcogenide glasses and films at room temperature, it gave a median of about 0.75 of the measured value, and 0.6 to 1.15 for eight in ten. Most bulk selenides read about 0.7, as did Ge₂Sb₂Te₅, the best-measured film, while one laboratory's films and two Te-rich glasses mostly read high. It followed the changes among bulk Ge–Ga–Se glasses, but among like tellurides it did worse than assuming none. Other temperatures are unchecked, and many such glasses soften or crystallise below 600 K.", "at_300_k_w_per_m_k": 0.223, "along_x_y_and_z_at_300_k_w_per_m_k": [0.222, 0.229, 0.218], "by_temperature_w_per_m_k": {"100 K": 0.179, "150 K": 0.201, "200 K": 0.212, "250 K": 0.219, "300 K": 0.223, "400 K": 0.228, "500 K": 0.23, "600 K": 0.231}}, "dielectric_response": {"method": "Perturbation theory in r²SCAN+rVV10 by our DFT code, on one shifted k-point, with the ions' part from the harmonic modes at Γ. One soft mode can dominate that part in a cell.", "known_error": "These weren't checked against measurements, and defect levels in a quenched cell's gap can inflate them. In 99 chalcogenide cells the electronic constant was a median 6% above that of a method in VASP, and the static one 9%.", "electronic_dielectric_constant": 5.64, "static_dielectric_constant": 12.0, "mean_born_charges_e": {"Ge": 2.68, "In": 3.08, "S": -1.62, "Se": -1.34}}, "run_times": ["r²SCAN+rVV10 relaxation, perturbation theory with a field and Allen–Feldman sums in our DFT code (100 atoms): 687 s on 16 vCPUs (AMD EPYC)."]}